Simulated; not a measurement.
{"title": "NH₂N(CH₃)₂(g) → NH₂* + N(CH₃)₂*, at two top atoms that face each other across a trough (bare Ga and bare N) on GaN(10-10)", "sort": "dissociative adsorption", "process": "epitaxy on GaN from the vapour, or its doping, pretreatment or contamination", "equation": "NH₂N(CH₃)₂(g) → NH₂* + N(CH₃)₂*", "surface": "GaN(10-10): the unreconstructed m-plane. It is clean. The site is two top atoms that face each other across a trough (Ga and N), which are bare. In the equation, * marks a group on the surface.", "molecules": ["1,1-dimethylhydrazine"], "series": [{"series": "dissociative adsorption, as the reaction changes (crystal: GaN; face: (10-10); cover of the other sites: none; at two top atoms that face each other across a trough (bare Ga and bare N))", "what_changes": "the reaction", "here": "NH₂N(CH₃)₂(g) → NH₂* + N(CH₃)₂*"}, {"series": "dissociative adsorption, as the site changes (reaction: NH₂N(CH₃)₂(g) → NH₂* + N(CH₃)₂*; crystal: GaN; face: (10-10); cover of the other sites: none)", "what_changes": "the site", "here": "at two top atoms that face each other across a trough (bare Ga and bare N)"}, {"series": "dissociative adsorption, as the crystal changes (reaction: NH₂N(CH₃)₂(g) → NH₂* + N(CH₃)₂*; face: (10-10); cover of the other sites: none; site: two top atoms that face each other across a trough)", "what_changes": "the crystal", "here": "GaN, at two top atoms that face each other across a trough (bare Ga and bare N)"}], "method": {"slab": "The slab has 6 atomic layers, and was built at the bulk's r²SCAN+rVV10 lattice constants. Its lowest two layers are held, as is the underside's ending of H. The top's reconstruction and cover were chosen, and weren't tested against others. For this record DFT relaxed all but the 48 held atoms of the slab's 112 (Ga₄₈N₄₈H₁₆), in a periodic cell of 12.71 by 10.35 Å at 90° (1.32 nm²) that is 25 Å high.", "dft": "Plane-wave PAW DFT in our DFT code, with a cutoff of 510 eV (around which the plane waves fade out), a 2×2 mesh of k-points shifted from Γ by 0.5 and 0.5 of a step, Gaussian smearing of 0.02 eV and a dipole correction. Each gas is one molecule in a box, at the same cutoff. Structures were converged on r²SCAN+rVV10's own forces, to 0.03 eV/Å unless a doubt says otherwise, by our optimiser, in which a learned potential only chooses the next point. Each energy is then a single point with a search for lower electronic states, magnetic ones included. The values in HSE06-D3(BJ), rev-vdW-DF2, RPBE and ωB97M-V are such single points on r²SCAN+rVV10's structures, and not those methods' own minima or saddles. RPBE has no dispersion term, so can put a state that dispersion binds, as it does a large adsorbed molecule, far too high.", "search": "Paths were searched with the potential PET-MAD (PET-MAD-S 1.6, learned from r²SCAN without spin), with D3(BJ) added. From 2 choices of reacting atoms it relaxed 96 poses with the bonds half made, tried to climb from 4 of them to saddles, and drove the bonds from 10 other starts, and found 6 paths, repeats included. The choices were of these sorts: NH₂ goes to the Ga atom and N(CH₃)₂ to the N atom; NH₂ goes to the N atom and N(CH₃)₂ to the Ga atom. 3 of the lowest paths were then tried in DFT. The record gives one that runs downhill from the gas if there is one, and otherwise the lowest, preferring those without side reactions. Each saddle has a negative curvature in DFT, and was followed down on both sides. A lower path, or another reaction altogether, may exist. Any barrier between the gas and the path's start wasn't searched for in DFT.", "zero_point_terms": "They are harmonic, from the vibrations of 20 atoms at and around the reacting bonds, with all the others held. Each is for r²SCAN+rVV10's own states, and needn't suit a method whose value is between others.", "warnings": "The optimiser's points go through the program's interface for dynamics, which can warn of a trajectory's energy whenever the search jumps to an unrelated structure. A real change of electronic state at a given structure shows against its single point, and is then listed as a doubt."}, "known_errors": ["This sort of step missed our check against measurements. Against 3 measured activation energies of hydrides' and HCl's sticking on Si(001) and Ge(001), with zero-point terms added and the lowest of our mechanisms for each, r²SCAN+rVV10 was off by 0.33 eV on average (98% of their mean size), and too low in each. On the same structures the error was 0.26 eV (77%) in HSE06-D3(BJ), 0.21 eV (62%) in rev-vdW-DF2, 0.19 eV (57%) in RPBE. An apparent activation energy of sticking is only a rough measure of the saddle's energy from the gas.", "In 94 random steps of this kind, a second search with two to four times the tries found a path more than 0.1 eV lower, or one with no barrier, in 6, where barriers averaged 1.0 eV. Six slower ones hadn't ended, and neither search can find a mechanism that wasn't among its routes.", "On our structures, mostly of non-metals, VASP's single points repeated 133 of r²SCAN+rVV10's barriers to 0.008 eV on average (1% of their mean size), and 159 reaction energies to 0.012 eV (1%). A finer k-mesh moved such values by under 0.01 eV on average (under 1%), and by 0.17 eV at most.", "Energies are electronic ones, extrapolated to no smearing, with no zero-point, thermal or entropy terms and no spin–orbit coupling. They hold for this slab and coverage, and the slab's size wasn't varied for this case."], "reacting_bonds": {"site_and_mechanism": "NH₂ goes to the N atom and N(CH₃)₂ to the Ga atom", "bonds_to_form": ["N113–N14", "N114–Ga2"], "bonds_to_break": ["N113–N114"]}, "outcome": "One saddle was found on the path.", "values": [{"quantity": "barrier", "definition": "The energy of the saddle less that of the path's start.", "eV": {"r²SCAN+rVV10": 2.56, "HSE06-D3(BJ)": 2.88, "rev-vdW-DF2": 2.38, "RPBE": 2.27, "ωB97M-V": 3.15}, "agreement": "The slab's 4 methods with dispersion span 0.77 eV, or 30% of r²SCAN+rVV10's value.", "zero_point_term_to_add_eV": {"r²SCAN+rVV10": -0.17}}, {"quantity": "saddle's energy from the gas", "definition": "The energy of the saddle less that of the reactants apart. It's negative where the saddle lies below the gas's level.", "eV": {"r²SCAN+rVV10": 0.24, "HSE06-D3(BJ)": 0.59, "rev-vdW-DF2": 0.28, "RPBE": 1.22, "ωB97M-V": 0.81}, "agreement": "The slab's 4 methods with dispersion agree on the sign, and span 0.57 eV, or 238% of r²SCAN+rVV10's value. RPBE, without dispersion, has the same sign as r²SCAN+rVV10.", "zero_point_term_to_add_eV": {"r²SCAN+rVV10": -0.06}}, {"quantity": "reverse barrier", "definition": "The energy of the saddle less that of the path's end.", "eV": {"r²SCAN+rVV10": 1.83, "HSE06-D3(BJ)": 2.21, "rev-vdW-DF2": 1.58, "RPBE": 1.55, "ωB97M-V": 2.47}, "agreement": "The slab's 4 methods with dispersion span 0.89 eV, or 49% of r²SCAN+rVV10's value.", "zero_point_term_to_add_eV": {"r²SCAN+rVV10": -0.07}}, {"quantity": "adsorption energy", "definition": "The energy of the path's start less that of the reactants apart. It's negative where the gas binds, before it reacts. Only places near the reacting sites were searched.", "eV": {"r²SCAN+rVV10": -2.32, "HSE06-D3(BJ)": -2.29, "rev-vdW-DF2": -2.1, "RPBE": -1.05, "ωB97M-V": -2.34}, "agreement": "The slab's 4 methods with dispersion agree on the sign, and span 0.24 eV, or 10% of r²SCAN+rVV10's value. RPBE, without dispersion, has the same sign as r²SCAN+rVV10.", "zero_point_term_to_add_eV": {"r²SCAN+rVV10": 0.11}}, {"quantity": "reaction energy", "definition": "The energy of the path's end less that of the reactants apart. It's negative where the step releases energy. The product is the minimum in which this path ends, and may not be the lowest.", "eV": {"r²SCAN+rVV10": -1.59, "HSE06-D3(BJ)": -1.61, "rev-vdW-DF2": -1.31, "RPBE": -0.33, "ωB97M-V": -1.66}, "agreement": "The slab's 4 methods with dispersion agree on the sign, and span 0.35 eV, or 22% of r²SCAN+rVV10's value. RPBE, without dispersion, has the same sign as r²SCAN+rVV10.", "zero_point_term_to_add_eV": {"r²SCAN+rVV10": 0.01}}, {"quantity": "reaction energy to the lowest product found", "definition": "The same equation's energy, to the lowest product of a separate search over sites and conformers, which a learned potential proposed and DFT relaxed. No path to that product was calculated. This case's series take this value. Its route or site, before it relaxed: NH₂ goes to the Ga atom and N(CH₃)₂ to the N atom. In it Ga2 is bonded to N6, N23, N22 and N113; N14 is bonded to N114, Ga10, Ga18 and Ga19; N113 is bonded to H124, H123, Ga3 and Ga2; N114 is bonded to C115, C119 and N14.", "eV": {"r²SCAN+rVV10": -1.68, "HSE06-D3(BJ)": -1.63, "rev-vdW-DF2": -1.51, "RPBE": -0.41, "ωB97M-V": -1.65}, "agreement": "The slab's 4 methods with dispersion agree on the sign, and span 0.17 eV, or 10% of r²SCAN+rVV10's value. RPBE, without dispersion, has the same sign as r²SCAN+rVV10."}], "rate_constants": {"about": "log₁₀ of rates in s⁻¹ over one saddle at one site, by harmonic transition-state theory. Each takes its method's energies, and r²SCAN+rVV10's quantum vibrations of the atoms that the zero-point terms cover, with those under 50 cm⁻¹ raised to that. The spread is that of the methods with dispersion. It isn't the whole error, since tunnelling, other paths, anharmonic motion and the other atoms' entropy are left out. None is given where a barrier is too low for the theory, or from a molecule that the method binds by under 3kT. They haven't been checked against measurements, and aren't rates of growth or etching.", "tables": [{"of": "From the gas over the saddle. It's for a free site and an ideal gas at 1 Torr, and holds while adsorbed molecules mostly desorb again. None is given where they would mostly fill the site.", "rates": [{"celsius": 700, "log10_per_second": {"r²SCAN+rVV10": 0.0, "HSE06-D3(BJ)": -1.8, "rev-vdW-DF2": -0.2, "RPBE": -5.1, "ωB97M-V": -3.0}, "spread_in_decades": 3.0}, {"celsius": 900, "log10_per_second": {"r²SCAN+rVV10": 0.3, "HSE06-D3(BJ)": -1.2, "rev-vdW-DF2": 0.2, "RPBE": -3.9, "ωB97M-V": -2.1}, "spread_in_decades": 2.4}, {"celsius": 1100, "log10_per_second": {"r²SCAN+rVV10": 0.6, "HSE06-D3(BJ)": -0.7, "rev-vdW-DF2": 0.5, "RPBE": -3.0, "ωB97M-V": -1.5}, "spread_in_decades": 2.1}]}, {"of": "From the path's start over the saddle. The molecule can desorb instead, so this doesn't rank gases by how readily they react.", "rates": [{"celsius": 700, "log10_per_second": {"r²SCAN+rVV10": 2.0, "HSE06-D3(BJ)": 0.3, "rev-vdW-DF2": 2.9, "RPBE": 3.5, "ωB97M-V": -1.1}, "spread_in_decades": 4.0}, {"celsius": 900, "log10_per_second": {"r²SCAN+rVV10": 4.2, "HSE06-D3(BJ)": 2.8, "rev-vdW-DF2": 5.0, "RPBE": 5.4, "ωB97M-V": 1.7}, "spread_in_decades": 3.3}, {"celsius": 1100, "log10_per_second": {"r²SCAN+rVV10": 5.8, "HSE06-D3(BJ)": 4.6, "rev-vdW-DF2": 6.4, "RPBE": 6.8, "ωB97M-V": 3.6}, "spread_in_decades": 2.8}]}, {"of": "Backwards from the path's end over the saddle.", "rates": [{"celsius": 700, "log10_per_second": {"r²SCAN+rVV10": 3.8, "HSE06-D3(BJ)": 1.8, "rev-vdW-DF2": 5.1, "RPBE": 5.2, "ωB97M-V": 0.5}, "spread_in_decades": 4.6}, {"celsius": 900, "log10_per_second": {"r²SCAN+rVV10": 5.4, "HSE06-D3(BJ)": 3.8, "rev-vdW-DF2": 6.5, "RPBE": 6.6, "ωB97M-V": 2.7}, "spread_in_decades": 3.8}, {"celsius": 1100, "log10_per_second": {"r²SCAN+rVV10": 6.5, "HSE06-D3(BJ)": 5.2, "rev-vdW-DF2": 7.5, "RPBE": 7.6, "ωB97M-V": 4.2}, "spread_in_decades": 3.3}]}]}, "states": {"about": "All of these are r²SCAN+rVV10's, unless a key names another method. An atom's number is its place in the cell, and a bonded neighbour is any atom within about 1.3 times the sum of the covalent radii, which at a saddle can be a mere contact. Energies count from the surface before the step, with any arriving gas far away. An imaginary wavenumber is from DFT's curvature along a direction that the optimiser's model gave, so its size is a lower limit. A slab's gap and edges are those of the whole thin slab at its k-points, surface states and underside included, so they aren't the material's own. Those points omit Γ, so they can overstate even the slab's gap, and serve only to compare states. Where a molecule has no bound empty level, its LUMO is a state of its box. The dipole is the whole cell's, and is positive where its positive end is on top.", "in_order": [{"state": "the surface before the step", "is": "a minimum", "bonded_neighbours_Å": {"Ga2": "N6 1.81, N22 1.90, N23 1.90", "N14": "Ga10 1.81, Ga18 1.88, Ga19 1.88"}, "bader_charges_e": {"Ga2": 1.55, "N14": -1.59}, "gap_eV": {"r²SCAN+rVV10": 2.66, "HSE06-D3(BJ)": 3.49}, "band_edges_from_the_vacuum_eV": {"r²SCAN+rVV10": {"highest_filled": -5.93, "lowest_empty": -3.26}, "HSE06-D3(BJ)": {"highest_filled": -6.32, "lowest_empty": -2.84}}, "dipole_e_Å": 0.14}, {"state": "the arriving gas", "is": "a molecule of C₂H₈N₂", "lengths_Å": {"N113–N114": 1.43}, "bonded_neighbours_Å": {"N113": "H123 1.01, H124 1.03, N114 1.43", "N114": "N113 1.43, C115 1.45, C119 1.45"}, "bader_charges_e": {"N113": -0.68, "N114": -0.69}, "homo_lumo_gap_eV": {"r²SCAN+rVV10": 5.11, "HSE06-D3(BJ)": 5.56}}, {"state": "the path's start", "is": "a minimum", "energy_eV": -2.32, "lengths_Å": {"N113–N14": 3.79, "N114–Ga2": 2.32, "N113–N114": 1.46}, "bonded_neighbours_Å": {"Ga2": "N6 1.84, N23 1.91, N22 1.95, N114 2.32", "N14": "Ga10 1.82, Ga18 1.90, Ga19 1.90", "N113": "H123 1.02, H124 1.04, N114 1.46, Ga3 2.13", "N114": "N113 1.46, C115 1.47, C119 1.47, Ga2 2.32"}, "bader_charges_e": {"Ga2": 1.61, "N14": -1.6, "N113": -0.81, "N114": -0.76, "sum over the atoms from the gas": 0.14}, "gap_eV": {"r²SCAN+rVV10": 2.53, "HSE06-D3(BJ)": 3.36}, "dipole_e_Å": 1.02, "other_bonds_since_the_reactants": "Ga3–N113 formed"}, {"state": "the saddle", "is": "a saddle", "energy_eV": 0.24, "lengths_Å": {"N113–N14": 1.91, "N114–Ga2": 1.98, "N113–N114": 2.05}, "angles_deg": {"N114–N113–N14": 157, "N113–N114–Ga2": 73}, "imaginary_wavenumber_per_cm": 383, "bonded_neighbours_Å": {"Ga2": "N6 1.89, N114 1.98, N22 2.00, N23 2.01, N113 2.41", "N14": "Ga10 1.85, Ga19 1.94, Ga18 1.94", "N113": "H124 1.02, H123 1.02, Ga2 2.41", "N114": "C115 1.44, C119 1.44, Ga2 1.98"}, "bader_charges_e": {"Ga2": 1.72, "N14": -1.35, "N113": -0.71, "N114": -1.06, "sum over the atoms from the gas": -0.26}, "gap_eV": {"r²SCAN+rVV10": 2.09, "HSE06-D3(BJ)": 2.85}, "dipole_e_Å": 0.64}, {"state": "the path's end", "is": "a minimum", "energy_eV": -1.59, "lengths_Å": {"N113–N14": 1.5, "N114–Ga2": 1.9, "N113–N114": 3.04}, "bonded_neighbours_Å": {"Ga2": "N6 1.88, N114 1.90, N22 2.00, N23 2.00", "N14": "N113 1.50, Ga10 1.94, Ga19 1.94, Ga18 1.94", "N113": "H123 1.02, H124 1.02, N14 1.50, Ga10 2.03", "N114": "C115 1.45, C119 1.45, Ga2 1.90"}, "bader_charges_e": {"Ga2": 1.68, "N14": -1.11, "N113": -0.84, "N114": -1.2, "sum over the atoms from the gas": -0.6}, "gap_eV": {"r²SCAN+rVV10": 2.01, "HSE06-D3(BJ)": 2.97}, "dipole_e_Å": 0.43, "other_bonds_since_the_reactants": "Ga10–N113 formed"}]}, "structures": {"about": "Positions in Å of the reacting groups and the atoms that hold them, with the vacuum along +z. The slab is periodic in its plane, so two bonded atoms may be printed a cell apart. The minima and saddles are r²SCAN+rVV10's.", "the path's start": "Ga2 4.85 2.68 13.78; Ga3 7.90 2.68 13.78; N6 4.78 4.52 13.90; Ga10 4.77 -2.46 13.61; N14 4.78 -0.66 13.88; Ga18 3.18 -0.03 13.09; Ga19 6.34 -0.03 12.99; N22 3.22 1.91 13.05; N23 6.36 1.91 12.90; N113 7.21 1.72 15.56; N114 5.84 2.15 15.81; C115 5.12 1.13 16.58; H116 4.11 1.50 16.77; H117 5.05 0.22 15.98; H118 5.61 0.94 17.54; C119 5.93 3.42 16.56; H120 4.93 3.83 16.66; H121 6.36 3.23 17.56; H122 6.55 4.12 16.00; H123 7.74 1.79 16.43; H124 7.24 0.72 15.25", "the saddle": "Ga2 4.76 2.69 14.05; Ga3 7.93 2.72 13.63; N6 4.77 4.57 13.87; Ga10 4.77 -2.59 13.62; N14 4.77 -0.75 13.82; Ga18 3.16 -0.02 13.03; Ga19 6.37 -0.02 13.02; N22 3.21 1.92 13.04; N23 6.32 1.92 13.04; N113 4.77 0.57 15.19; N114 4.73 2.45 16.01; C115 3.50 2.76 16.69; H116 3.30 3.84 16.69; H117 2.65 2.28 16.19; H118 3.51 2.41 17.73; C119 5.90 2.87 16.74; H120 5.98 3.97 16.77; H121 5.89 2.50 17.78; H122 6.81 2.50 16.26; H123 5.60 0.24 15.70; H124 3.97 0.22 15.72", "the path's end": "Ga2 4.76 2.64 13.98; Ga3 7.93 2.72 13.64; N6 4.76 4.52 13.88; Ga10 4.76 -2.67 13.67; N14 4.78 -0.73 13.70; Ga18 3.12 0.01 13.02; Ga19 6.42 0.01 13.00; N22 3.18 1.93 12.98; N23 6.35 1.93 12.99; N113 4.80 -1.24 15.11; N114 4.72 1.75 15.66; C115 3.58 2.13 16.48; H116 3.57 3.20 16.77; H117 2.64 1.93 15.94; H118 3.53 1.54 17.40; C119 5.95 1.89 16.43; H120 6.17 2.93 16.73; H121 5.90 1.29 17.35; H122 6.80 1.51 15.85; H123 4.02 -0.83 15.63; H124 5.66 -0.93 15.56"}, "run_times": ["relaxations with the learned potential PET-MAD and D3(BJ) (112 atoms): 22 s on 8 vCPUs (Intel Xeon).", "search for the step's paths with the learned potential PET-MAD and D3(BJ) (124 atoms): 2,401 s on 16 vCPUs (Intel Xeon).", "r²SCAN+rVV10 relaxation in our DFT code, with the learned potential PET-MAD choosing the steps, 6 runs (112 to 124 atoms): 55 to 196 s each on 16 vCPUs (AMD EPYC, Intel Xeon 6975P-C).", "r²SCAN+rVV10 single point in our DFT code, with a search for lower electronic states, 9 runs (112 to 124 atoms): 89 to 254 s each on 16 vCPUs (AMD EPYC, AMD EPYC 9755, Intel Xeon).", "r²SCAN+rVV10 relaxation of a molecule in our DFT code, with the learned potential PET-MAD choosing the steps (12 atoms): 45 s on 8 vCPUs (AMD EPYC).", "r²SCAN+rVV10 single point of a molecule in our DFT code, with a search for lower electronic states (12 atoms): 26 s on 8 vCPUs (AMD EPYC).", "r²SCAN+rVV10 search for saddles and their ends in our DFT code, with the learned potential PET-MAD choosing the steps (124 atoms): 1,284 s on 16 vCPUs (AMD EPYC).", "search for the lowest product with the learned potential PET-MAD and D3(BJ) (124 atoms): 259 s on 16 vCPUs (Intel Xeon).", "rev-vdW-DF2 single point in our DFT code, with a search for lower electronic states, 2 runs (112 to 124 atoms): 70 to 119 s each on 16 vCPUs (AMD EPYC).", "RPBE single point in our DFT code, with a search for lower electronic states, 2 runs (112 to 124 atoms): 53 to 131 s each on 16 vCPUs (AMD EPYC, Intel Xeon).", "HSE06-D3(BJ) single point in our DFT code, with a search for lower electronic states (124 atoms): 1,720 s on 16 vCPUs (AMD EPYC 9755).", "ωB97M-V single point in our DFT code, with a search for lower electronic states (124 atoms): 3,949 s on 16 vCPUs (Intel Xeon 6975P-C).", "rev-vdW-DF2 single point of a molecule in our DFT code, with a search for lower electronic states (12 atoms): 26 s on 8 vCPUs (Intel Xeon).", "RPBE single point of a molecule in our DFT code, with a search for lower electronic states (12 atoms): 37 s on 8 vCPUs (Intel Xeon).", "HSE06-D3(BJ) single point of a molecule in our DFT code, with a search for lower electronic states (12 atoms): 33 s on 8 vCPUs (Intel Xeon).", "ωB97M-V single point of a molecule in our DFT code, with a search for lower electronic states (12 atoms): 91 s on 8 vCPUs (Intel Xeon).", "HSE06-D3(BJ) single point in our DFT code, with a search for lower electronic states (112 atoms): 26 s on one H200.", "ωB97M-V single point in our DFT code, with a search for lower electronic states (112 atoms): 59 s on one H200.", "rev-vdW-DF2 single points on 3 structures in our DFT code, with a search for lower electronic states (124 atoms): 235 s on 16 vCPUs (AMD EPYC).", "RPBE single points on 3 structures in our DFT code, with a search for lower electronic states (124 atoms): 206 s on 16 vCPUs (AMD EPYC).", "HSE06-D3(BJ) single points on 3 structures in our DFT code, with a search for lower electronic states (124 atoms): 2,914 s on 16 vCPUs (AMD EPYC).", "ωB97M-V single points on 3 structures in our DFT code, with a search for lower electronic states (124 atoms): 7,672 s on 16 vCPUs (AMD EPYC).", "r²SCAN+rVV10 force constants by finite differences in our DFT code, 4 runs (112 to 124 atoms): 834 to 2,412 s each on 16 vCPUs (AMD EPYC).", "r²SCAN+rVV10 force constants by finite differences in our DFT code (12 atoms): 268 s on 8 vCPUs (Intel Xeon)."]}